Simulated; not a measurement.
{"formula": "Na2SnTeO6", "space_group": "P-31c", "property": "elastic stiffness", "method": {"name": "r²SCAN, from the stresses under strains of about 1% with the atoms relaxed, at 0 K", "program": "dft", "known_error": "In our tests of r²SCAN on semiconductors and insulators without moments, the bulk modulus was typically 6% from the measured one (167 crystals), and the shear modulus 4%, mostly too high (57)."}, "notes": ["The constants are the independent ones, in Voigt's notation, with x along a and y in the plane of a and b.", "The first three moduli are a polycrystal's, as Hill's means of Reuss's and Voigt's bounds, and they give the sound speeds and the Debye temperature. The hydrostatic bulk modulus is a single crystal's, in the limit of zero pressure. The minimum conductivity is Cahill's estimate of what vibrations alone would carry in the same solid fully disordered, at high temperature, and isn't the crystal's.", "An elastically stable crystal can still have unstable vibrations.", "The values leave out spin–orbit coupling.", "The remaining notes are on the crystal's structure and ground state.", "The gap in r²SCAN is typically 20 to 30% too narrow, by our tests."], "caution": "Some of these results are doubtful; see the notes after them.", "structure": {"cell": {"a": 5.331, "c": 10.733}, "sites": [["Na", "4f", "1/3", "2/3", 0.5468], ["Sn", "2c", "1/3", "2/3", 0.25], ["Te", "2a", 0, 0, 0.25], ["O", "12i", 0.0396, 0.3171, 0.1459]], "relaxed_in": "r²SCAN", "starting_structure": "a calculated one from the Materials Cloud three-dimensional crystals database, as copied in the data set Massive Atomic Diversity"}, "values": {"bulk_modulus_GPa": 71.8, "shear_modulus_GPa": 21.4, "young_modulus_GPa": 58.3, "poisson_ratio": 0.36, "elastically_stable": true, "elastic_constants_GPa": {"C11": 181, "C12": 115, "C13": 18.4, "C33": 81.1, "C44": 7.3, "C15": 2.1}, "density_g_per_cm3": 4.88, "hydrostatic_bulk_modulus_GPa": 60.7, "bulk_modulus_bounds_GPa": [60.7, 82.9], "shear_modulus_bounds_GPa": [13.8, 28.9], "universal_anisotropy_index": 5.8, "bulk_over_shear_modulus": 3.36, "young_moduli_along_x_y_z_GPa": [106, 106, 78.8], "linear_compressibilities_along_x_y_z_per_TPa": [2.69, 2.69, 11.1], "longitudinal_sound_speed_km_per_s": 4.53, "transverse_sound_speed_km_per_s": 2.09, "mean_sound_speed_km_per_s": 2.36, "debye_temperature_K": 297, "minimum_lattice_thermal_conductivity_W_per_m_K": 0.87}, "ground_state": {"method": "r²SCAN", "program": "dft", "energy_above_hull_meV_per_atom": 33, "magnetic_order": "none"}, "notes_on_the_results": {"notes": ["The crystal is so anisotropic that its polycrystal's moduli are only a rough guide.", "The remaining notes are on the crystal's structure and ground state.", "The crystal lies 33 meV per atom above another structure of this formula, one from our own calculations in space group R3."]}, "run_times": {"this_property": ["r²SCAN relaxation in a fixed cell for the elastic constants, 5 runs (20 atoms, 75 k-points): from 8 s (2 steps) to 21 s (6 steps) on 16 vCPUs (AMD EPYC), summing to 76 s."]}}